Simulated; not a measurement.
{"formula": "Mg6SnO8", "space_group": "Fm-3m", "property": "Seebeck coefficient against doping and temperature", "of": {"carriers": "holes"}, "method": {"name": "Boltzmann equation at a constant relaxation time, on r²SCAN's bands with spin–orbit coupling", "program": "The DFT code and BoltzTraP2 26.3.1", "known_error": "In our only tests with gaps over 1 eV in r²SCAN, on three oxides and TiCoSb, whose gaps reach 2.2 eV, it fell short of all 14 measured coefficients, typically by a third."}, "notes": ["BoltzTraP2 interpolated the bands from 64 k-points that symmetry leaves distinct, and misses further points near the edges by about 2 meV.", "Each mass is that of one parabolic band with as many holes and the same conductivity or Seebeck coefficient.", "While one sign of carrier conducts, the coefficient depends on how the relaxation time changes with energy, and not on its length. The second set of values has scattering in proportion to the density of states, which in doped crystals missed measurements by more, nearly always falling short, and sometimes had the wrong sign.", "Doping only moves the Fermi level in the static crystal's bands, which is crude at 10²¹ per cm³. Phonon drag and polarons are left out, and whether the crystal can be so doped or so heated isn't calculated.", "The remaining notes are on the crystal's structure and ground state.", "The gap in r²SCAN is typically 20 to 30% too narrow, by our tests."], "caution": "Some of these results are doubtful; see the notes after them.", "structure": {"cell": {"a": 8.537}, "sites": [["Mg", "24d", 0, 0.25, 0.25], ["Sn", "4a", 0, 0, 0], ["O", "8c", 0.25, 0.25, 0.25], ["O", "24e", 0.2391, 0, 0]], "relaxed_in": "r²SCAN", "starting_structure": "a guess, made by putting other elements into a known structure and scaling its cell"}, "values": {"net_doping_per_cm3": [1e+18, 1e+19, 1e+20, 1e+21], "seebeck_coefficient_microvolt_per_K": {"300 K": [756, 558, 359, 160], "600 K": [805, 607, 408, 209], "900 K": [841, 642, 444, 246]}, "seebeck_coefficient_with_scattering_by_density_of_states_microvolt_per_K": {"300 K": [743, 544, 346, 147], "600 K": [793, 594, 396, 197], "900 K": [830, 632, 433, 236]}, "conductivity_over_relaxation_time_1e18_per_ohm_m_s": {"300 K": [0.012, 0.12, 1.2, 11], "600 K": [0.009, 0.09, 0.9, 8.4], "900 K": [0.007, 0.07, 0.69, 6.6]}, "fermi_level_below_the_valence_band_top_eV": {"300 K": [-0.18, -0.12, -0.06, 0.01], "600 K": [-0.4, -0.28, -0.16, -0.03], "900 K": [-0.63, -0.46, -0.28, -0.09]}, "conductivity_mass_in_electron_masses": {"300 K": [2.4, 2.4, 2.4, 2.5], "600 K": [3.1, 3.1, 3.1, 3.3], "900 K": [4.0, 4.0, 4.1, 4.3]}, "seebeck_mass_in_electron_masses": {"300 K": [7.6, 7.6, 7.5, 6.7], "600 K": [5.6, 5.6, 5.6, 5.2], "900 K": [4.9, 4.9, 4.9, 4.7]}, "highest_power_factor_over_relaxation_time_1e10_W_per_m_K2_s": {"300 K": 29, "600 K": 37, "900 K": 40}, "doping_at_that_power_factor_per_cm3": {"300 K": 8e+20, "600 K": 1e+21, "900 K": 1e+21}, "seebeck_coefficient_at_that_power_factor_microvolt_per_K": {"300 K": 180, "600 K": 209, "900 K": 246}, "gap_of_these_bands_eV": 4.66}, "ground_state": {"method": "r²SCAN", "program": "dft", "energy_above_hull_meV_per_atom": 64, "magnetic_order": "none"}, "notes_on_the_results": {"notes": ["The bands have a gap of 4.66 eV, against a gap of 4.66 eV without spin–orbit coupling.", "Within 0.3 eV of their top, the valence bands have maxima at X (one valley), at Γ (one valley), at Γ (one valley, shared by 2 bands, 0.26 eV lower) and at Γ (one valley, 0.30 eV lower). Valleys with a barrier of under 15 meV between them count as one.", "The highest power factor is sought among the dopings of 10¹⁷ to 10²¹ per cm³ that give the coefficient the carriers' own sign, and leave the Fermi level within 0.5 eV of the gap. At 600 and 900 K it is still rising at one of those limits."]}, "run_times": {"this_property": ["r²SCAN+SOC single point with band energies, 3 runs (15 atoms, 4×4×4 k-mesh): from 7 s (bands at 16 k-points) to 15 s (bands at 70 k-points) on 16 vCPUs (AMD EPYC), summing to 29 s.", "BoltzTraP2, band interpolation and Boltzmann transport (15 atoms, 12 bands, 64 irreducible k-points): 7 s on 4 vCPUs (AMD EPYC).", "BoltzTraP2, band interpolation and search for valleys (15 atoms, 12 bands, 64 irreducible k-points): 3 s on 4 vCPUs (AMD EPYC).", "Together these used 8.4 vCPU-minutes."]}}